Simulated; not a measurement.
{"reaction": "[CeF₅(H₂O)₂]⁻ ⇌ [CeF₅(OH)]²⁻ + H₂O + H⁺", "what": "Loss of a proton from Ce(IV) with 5 × fluoride, at a net charge of −1", "ligand": {"name": "fluoride", "as_a_neutral_molecule": "HF", "SMILES_without_its_movable_protons,_and_with_its_donors_numbered": "[F-:1]"}, "about": "An equilibrium in water at 25 °C and infinite dilution, of the sort that decides what wet etches, cleans and polishes dissolve and keep in solution. A complex here has one central atom, and is given in its lowest form found, with whatever number of bound waters that has. Ions and ligands are crossed to fill series, so many of these species would really precipitate, polymerise or react further, or form too slowly to be seen, and none of that is considered.", "series": ["Loss of a proton from M(IV) with 5 × fluoride, at a net charge of −1", "Loss of a proton from Ce(IV) with 5 × L, at a net charge of −1", "Loss of a proton from Ce(IV) with n × fluoride, at a net charge of +4 − n", "Loss of a proton from Ce(IV) with 5 × fluoride, at a net charge of q"], "method": {"solvent": "There are two models of the water, both inside a continuum. The fuller one gives each solute 12 explicit outer waters, beyond any that are bound to its centre. The other has no outer waters. The continuum has no hydrogen bonds, and hydrates small or highly charged ions too weakly, so without outer waters a reaction that neutralises charge is often too favourable by many powers of ten.", "structures": "The learned potential OrbMol-v2, with a cheap continuum and corrections from DFT, searched the number of bound waters, the donors, the protons' places, the shape and the conformation. The lowest forms were then relaxed in B3LYP-D4 by PySCF, in C-PCM water with SMD's radii, with def2-SVP on H to F, def2-TZVP on heavier atoms (less the main groups' f functions), and diffuse functions on N, chalcogens and halogens. They were ranked by their free energy in ωB97M-V, the main method, less 8 kJ/mol for each bound water, which is our estimate of its gain from outer waters. The lowest was given outer waters, as were any close second and any likely form with one or two more bound waters, which may last only among outer ones. The lowest of those was then taken, by that method and the potential's vibrations, or by DFT's own where those were in doubt. It's used in every method. The model with no outer waters uses the form from which that cluster was begun, which needn't be its own lowest. Except under its clusters, a species is described below as it is with no outer waters.", "outer_waters": "The learned potential searched about 250 arrangements of the outer waters on that form, and B3LYP-D4 relaxed the whole of the likeliest cluster in which the solute keeps its protons and ligands. Its vibrations are from one-sided differences of DFT's forces, less the potential's estimate of their anharmonic error. A solute X has the chemical potential of X(H₂O)₁₂, less that of (H₂O)₁₂ at a twelfth of the liquid's concentration. One minimum so stands for the liquid's many arrangements. Bound waters may come off as it relaxes, which leaves more than 12 outer ones, and those further ones are subtracted at water's own chemical potential. The solute's conformation isn't searched again among the waters, so it may keep an inner hydrogen bond that they would really open. A free ligand, or an ion with only water's ligands, usually has the mean of two or three independent searches. Any CCSD(T) value with outer waters is ωB97M-V's, plus what CCSD(T) changes in the reaction without them, in which each proton is for this counted as H₃O⁺ less H₂O. There is none if a species has another form among the waters.", "free_energies": "All methods share the terms for nuclear motion: a rigid rotor with B3LYP-D4's unscaled harmonic vibrations, from differences of its forces, with Grimme's free-rotor entropy for modes under about 100 cm⁻¹. Small imaginary wavenumbers, which waters' nearly free turns often give, count as real. The terms include the spin's multiplicity and the symmetry number, which for a complex and its clusters is that of its donors on the nearest ideal polyhedron, halved if it's chiral and its ligand isn't. A linear complex has the whole molecule's, if that is larger. Other forms, conformers and orbital degeneracy aren't counted. Solutes are at 1 mol/L, and water is the pure liquid.", "stand_ins": "So it searched again, with a closed-shell element standing in for the centre, for the forms and outer waters of [CeF₅(H₂O)₂]⁻, and for the forms and outer waters of [CeF₅(OH)]²⁻. DFT relaxed both results with the real element, and the second was taken if it was clearly lower or a new form.", "energies": "Final energies are single points by PySCF, in the def2-TZVPD basis with density fitting, in SMD's continuum of water at 25 °C, with SMD18's radii for Br and I and at least 2 Å for each metal. Elements past Kr have def2's scalar-relativistic core potentials, and there is no other relativity, no spin–orbit coupling and no counterpoise correction. The second continuum is C-PCM, with 1.2 times the van der Waals radii (1.32 Å for H, and at least 2.4 Å for metals) and no surface tensions. The values in a vacuum are on the same structures. There most ions with two or more negative charges don't bind their last electrons, which only the basis holds in. Ce has def2-TZVP, with no diffuse functions.", "water": "With outer waters, a water molecule's chemical potential is the step from (H₂O)₁₂ to (H₂O)₁₃, by the means of about 16 searches of each. Without them, it's that of one molecule in the continuum, at 55.34 mol/L.", "protons": "With outer waters, the proton's chemical potential is calculated, as the step from (H₂O)₁₂ to H⁺(H₂O)₁₂. Without them it isn't calculated: its hydration free energy is −1112.5 kJ/mol, which Tissandier and colleagues derived from measurements (as given by Kelly, Cramer and Truhlar, J. Phys. Chem. B 111, 408).", "properties": "Charges, spins and Wiberg's bond orders are of ωB97M-V's orbitals in SMD, in intrinsic atomic orbitals that are built on the free atoms' Hartree–Fock orbitals. The frontier levels are that calculation's too, where the lowest empty one is often a diffuse state, and the dipole is about the centre of mass.", "tests": "Of 464 species that were searched again with twice the starts, 13 came out over 14 kJ/mol lower with outer waters, which is 2.5 powers of ten in a constant, and 13 as much higher. The largest fall was 25 kJ/mol. Of 925 searches of outer waters on ions that had several, 1 ended over 25 kJ/mol above their middle one, or the lower of two. Such a stray is left out, but wouldn't be noticed in a complex with a ligand, which nearly always has only one. In 189 reactions with no outer waters, ωB97M-V/def2-QZVPPD was 2.9 kJ/mol from the main method on average (4.2% of their free energies' mean size). In 189 reactions with no outer waters, ωB97M-V by Psi4 was 0.9 kJ/mol from the main method on average (1.3% of their free energies' mean size).", "runs": "The runs below include those on rival forms, whose warnings needn't apply to the forms that are used."}, "results": [{"model": "with 12 outer waters", "equation": "[CeF₅(H₂O)₂]⁻ ⇌ [CeF₅(OH)]²⁻ + H₂O + H⁺", "known_error": "Against 183 pKa values of complexes and oxoacids that were measured, or follow from measured constants, ωB97M-V's values with 12 outer waters were 1.6 powers of ten off on average (26% of their mean size), with a mean error of −0.3. The other methods' average misses were: PBE0-D3(BJ) 2.2, r²SCAN-D4 2.6, CCSD(T) 2.1 (on 81). Between like-charged cases that differ only in the ion or the ligand, the 1548 changes were off by 55% of their measured mean size, and 90% of the 1221 of a power of ten or more had the right sign. Within one oxidation state, the 563 changes were off by 80% of their measured mean size, and 85% of the 362 of a power of ten or more had the right sign. The check of ωB97M-V, whose marks were 2 powers of ten, 50% and 85%, was missed. For the 29 with this case's charges, the mean error was +0.0, with a standard deviation of 1.6. Too few have this ion or this ligand to give an error for those.", "scatter": "Independent searches of one solute's outer waters scatter by about 6 kJ/mol, which here is a standard deviation of about 1.4 in the value.", "pKa": {"ωB97M-V": 9.1, "PBE0-D3(BJ)": 6.6, "r²SCAN-D4": 8.4}, "agreement": "The 3 methods agree in sign, and span 2.5, or 27% of ωB97M-V's value. They share the structures and the model of the water, whose errors aren't in that spread."}, {"model": "with no outer waters", "equation": "[CeF₅(H₂O)₂]⁻ ⇌ [CeF₅(OH)]²⁻ + H₂O + H⁺", "known_error": "Against 184 pKa values of complexes and oxoacids that were measured, or follow from measured constants, ωB97M-V's values with no outer waters were 3.7 powers of ten off on average (61% of their mean size), with a mean error of −1.6. The other methods' average misses were: PBE0-D3(BJ) 3.7, r²SCAN-D4 3.6, LC-ωPBE-D3(BJ) 3.8, CCSD(T) 4.3 (on 98). Between like-charged cases that differ only in the ion or the ligand, the 1583 changes were off by 91% of their measured mean size, and 87% of the 1256 of a power of ten or more had the right sign. Within one oxidation state, the 564 changes were off by 118% of their measured mean size, and 85% of the 363 of a power of ten or more had the right sign. The check of ωB97M-V, whose marks were 2 powers of ten, 50% and 85%, was missed. For the 29 with this case's charges, the mean error was +2.8, with a standard deviation of 2.9. Too few have this ion or this ligand to give an error for those.", "pKa": {"ωB97M-V": 7.6, "PBE0-D3(BJ)": 9.0, "r²SCAN-D4": 9.2, "LC-ωPBE-D3(BJ)": 8.9}, "agreement": "The 4 methods agree in sign, and span 1.6, or 21% of ωB97M-V's value. They share the structures and the model of the water, whose errors aren't in that spread.", "in_another_continuum": {"ωB97M-V in C-PCM": 8.0}}], "free_energy's_parts_kJ_per_mol": {"ωB97M-V energy in a vacuum": 1762.8, "ωB97M-V SMD solvation": -530.0, "the protons' cited hydration": -1112.5, "B3LYP-D4 nuclear motion, with spin and symmetry": -76.9, "total with no outer waters": 43.4, "ωB97M-V change to the model with outer waters": 8.3, "total with 12 outer waters": 51.7}, "second_search": {"about": "The species were searched again, with twice the starts and other random numbers, and their outer waters once more. The record's other values are the first search's.", "equation": "[CeF₅(H₂O)]⁻ ⇌ [CeF₅(OH)]²⁻ + H⁺", "ωB97M-V's pKa": {"with 12 outer waters": 5.9, "with no outer waters": 9.4}, "ωB97M-V_free_energy_above_the_first_search's_form_with_no_outer_waters_kJ_per_mol": {"[CeF₅(H₂O)₂]⁻": -8.6, "[CeF₅(OH)]²⁻": 1.4}}, "species": [{"species": "[CeF₅(H₂O)₂]⁻", "spin": "singlet", "coordination_number": 7, "shape": "pentagonal bipyramidal", "opposite_each_other": ["F and F", "F and H₂O", "F and H₂O"], "bonds_to_the_centre": [{"donor": "F", "B3LYP-D4_lengths_Å": [2.151, 2.151, 2.17, 2.17, 2.174], "ωB97M-V_bond_orders": [0.83, 0.83, 0.78, 0.78, 0.77]}, {"donor": "H₂O", "B3LYP-D4_lengths_Å": [2.61, 2.613], "ωB97M-V_bond_orders": [0.28, 0.28]}], "ωB97M-V_charges_e": {"Ce": 1.34, "F, on average": -0.53, "H₂O, on average": 0.15}, "most_positive_proton": {"on": "O", "ωB97M-V_charge_e": 0.425, "B3LYP-D4_bond_length_Å": 0.97}, "ωB97M-V_levels_eV": {"highest filled": -11.837, "lowest empty": -0.793}, "ωB97M-V_dipole_D": 6.62, "ωB97M-V_SMD_solvation_energy_kJ_per_mol": -313.0, "B3LYP-D4_zero_point_energy_kJ_per_mol": 140.6, "symmetry_number": 2, "searched": {"relaxations by the learned potential": 704, "constitutions ranked by DFT": 34, "forms that DFT began to relax": 19}, "other_forms": [{"form": "[CeF₅(H₂O)]⁻", "spin": "singlet", "shape": "octahedral", "donors": {"F": 5, "H₂O": 1}, "free_energy_above_it_with_no_outer_waters_kJ_per_mol": {"ωB97M-V": -8.5, "PBE0-D3(BJ)": -15.7, "r²SCAN-D4": -6.8, "LC-ωPBE-D3(BJ)": -17.8}}, {"form": "[CeF₅]⁻", "spin": "singlet", "shape": "trigonal bipyramidal", "donors": {"F": 5}, "free_energy_above_it_with_no_outer_waters_kJ_per_mol": {"ωB97M-V": 0.0, "PBE0-D3(BJ)": -12.6, "r²SCAN-D4": 2.9, "LC-ωPBE-D3(BJ)": -14.9}}], "B3LYP-D4_harmonic_wavenumbers_cm⁻¹": "41i 25 55 75 91 98 106 119 129 146 152 185 192 199 202 241 254 358 370 383 404 435 445 474 1550 1554 3762 3763 3845 3847", "B3LYP-D4_atoms_Å": "Ce 0.000 0.000 0.000; F -1.859 1.081 -0.006; F -1.053 -1.861 -0.370; F 1.884 -1.035 0.074; F 0.118 0.091 -2.165; F 0.650 1.190 1.700; O 1.215 2.168 -0.796; O -0.700 -1.136 2.246; H 1.167 2.929 -0.196; H -1.495 -1.689 2.202; H -0.840 -0.530 2.991; H 0.952 2.499 -1.669", "forms_compared_with_outer_waters": {"about": "Each is from its own search, and as DFT left it. Their free energies are by ωB97M-V and the learned potential's vibrations, and are unsure by about 10 kJ/mol. ", "forms": [{"form": "[CeF₅(H₂O)₂]⁻", "spin": "singlet", "shape": "pentagonal bipyramidal", "donors": {"F": 5, "H₂O": 2}, "free_energy_kJ_per_mol": 0}, {"form": "[CeF₅(H₂O)₃]⁻", "spin": "singlet", "shape": "dodecahedral", "donors": {"F": 5, "H₂O": 3}, "free_energy_kJ_per_mol": 11}, {"form": "[CeF₅(H₂O)]⁻", "spin": "singlet", "shape": "octahedral", "donors": {"F": 5, "H₂O": 1}, "free_energy_kJ_per_mol": 17}]}, "its_clusters_with_outer_waters": [{"hydrogen_bonds_given_to_the_outer_waters": 4, "hydrogen_bonds_taken_from_them": 8, "ωB97M-V_charge_on_them_e": -0.11, "B3LYP-D4_bonds_to_the_centre_Å": {"F": [2.158, 2.162, 2.17, 2.217, 2.228], "H₂O": [2.496, 2.589]}, "ωB97M-V_chemical_potential_less_that_with_no_outer_waters_kJ_per_mol": -9.4}], "the_first_cluster's_B3LYP-D4_atoms_Å": "Ce 0.000 0.000 0.000; F -1.797 0.918 -0.776; F -1.019 -1.904 -0.213; F 1.936 -0.785 0.541; F 0.427 -0.464 -2.126; F -0.094 1.757 1.366; O 1.546 1.849 -0.945; O -0.485 -0.851 2.296; H 1.262 2.718 -0.575; H -0.124 -1.754 2.508; H -0.177 -0.252 3.015; H 1.330 1.921 -1.908; O -1.302 3.236 -2.208; H -0.579 2.924 -2.786; H -1.579 2.425 -1.734; O 0.217 -4.275 0.313; H 1.078 -4.334 -0.166; H -0.211 -3.450 0.001; O 0.822 1.818 -3.611; H 0.541 0.911 -3.379; H 1.736 1.713 -3.962; O 5.755 -0.165 -0.702; H 6.501 -0.376 -1.283; H 5.102 -0.895 -0.845; O 0.303 1.226 3.962; H 1.244 1.221 4.194; H 0.261 1.646 3.074; O 2.671 -4.535 -0.929; H 2.573 -4.838 -1.845; H 3.100 -3.646 -1.001; O 2.654 -1.286 -3.455; H 1.802 -1.038 -3.035; H 3.016 -0.432 -3.782; O 0.504 -3.312 2.827; H 0.476 -3.738 1.928; H 1.445 -3.244 3.046; O 0.212 4.104 0.002; H -0.066 3.432 0.656; H -0.378 3.940 -0.770; O 3.743 -1.998 -1.066; H 3.420 -1.738 -1.968; H 3.104 -1.567 -0.455; O 4.295 1.981 -1.668; H 4.819 1.229 -1.302; H 3.405 1.908 -1.263; O 3.480 1.292 -4.149; H 4.074 1.592 -4.853; H 3.883 1.591 -3.289"}, {"species": "[CeF₅(OH)]²⁻", "spin": "singlet", "coordination_number": 6, "shape": "octahedral", "opposite_each_other": ["F and F", "F and F", "F and OH"], "bonds_to_the_centre": [{"donor": "F", "B3LYP-D4_lengths_Å": [2.191, 2.191, 2.194, 2.196, 2.197], "ωB97M-V_bond_orders": [0.75, 0.75, 0.75, 0.73, 0.73]}, {"donor": "OH", "B3LYP-D4_lengths_Å": [2.217], "ωB97M-V_bond_orders": [0.9]}], "ωB97M-V_charges_e": {"Ce": 1.3, "F, on average": -0.57, "OH": -0.46}, "most_positive_proton": {"on": "O", "ωB97M-V_charge_e": 0.379, "B3LYP-D4_bond_length_Å": 0.97}, "ωB97M-V_levels_eV": {"highest filled": -10.503, "lowest empty": -0.192}, "ωB97M-V_dipole_D": 2.57, "ωB97M-V_SMD_solvation_energy_kJ_per_mol": -812.2, "B3LYP-D4_zero_point_energy_kJ_per_mol": 44.4, "symmetry_number": 4, "searched": {"relaxations by the learned potential": 704, "constitutions ranked by DFT": 24, "forms that DFT began to relax": 14}, "B3LYP-D4_harmonic_wavenumbers_cm⁻¹": "18i 71 76 81 102 107 111 126 132 138 338 342 364 373 376 400 474 3792", "B3LYP-D4_atoms_Å": "Ce 0.000 0.000 0.000; F -1.654 1.078 0.961; F 1.147 0.101 1.864; F 1.705 -0.956 -1.003; F 0.819 1.945 -0.600; F -1.136 -0.082 -1.872; O -0.859 -1.959 0.581; H -0.688 -2.296 1.474", "forms_compared_with_outer_waters": {"about": "Each is from its own search, and as DFT left it. Their free energies are by ωB97M-V and the learned potential's vibrations, and are unsure by about 10 kJ/mol. ", "forms": [{"form": "[CeF₅(OH)]²⁻", "spin": "singlet", "shape": "octahedral", "donors": {"F": 5, "OH": 1}, "free_energy_kJ_per_mol": 0}, {"form": "[CeF₅(OH)(H₂O)]²⁻", "spin": "singlet", "shape": "capped octahedral", "donors": {"F": 5, "OH": 1, "H₂O": 1}, "free_energy_kJ_per_mol": 53}]}, "its_clusters_with_outer_waters": [{"hydrogen_bonds_given_to_the_outer_waters": 0, "hydrogen_bonds_taken_from_them": 8, "ωB97M-V_charge_on_them_e": -0.5, "B3LYP-D4_bonds_to_the_centre_Å": {"F": [2.183, 2.184, 2.191, 2.193, 2.22], "OH": [2.246]}, "ωB97M-V_chemical_potential_less_that_with_no_outer_waters_kJ_per_mol": -17.1}], "the_first_cluster's_B3LYP-D4_atoms_Å": "Ce 0.000 0.000 0.000; F -1.809 0.401 1.154; F 1.092 0.316 1.873; F 1.925 -0.293 -1.010; F 0.251 2.143 -0.523; F -1.272 -0.059 -1.774; O -0.113 -2.219 0.327; H 0.598 -2.574 0.886; O -2.413 -3.359 1.174; H -1.552 -2.949 0.885; H -2.234 -4.310 1.222; O -0.078 4.028 1.460; H 0.028 3.398 0.718; H 0.120 3.486 2.255; O -4.084 -2.607 -0.858; H -3.517 -2.955 -0.125; H -3.461 -2.486 -1.615; O 1.712 -1.871 -3.204; H 1.884 -1.315 -2.412; H 1.101 -2.565 -2.869; O -0.116 -3.588 -1.990; H -0.100 -3.148 -1.094; H -0.018 -4.538 -1.829; O -4.447 -3.271 -4.451; H -5.003 -3.623 -3.723; H -3.685 -2.865 -3.987; O -2.304 -2.232 -2.948; H -1.574 -2.847 -2.702; H -1.979 -1.360 -2.633; O -5.908 -4.149 -2.169; H -5.748 -5.087 -1.987; H -5.267 -3.662 -1.590; O 0.569 2.306 3.602; H -0.215 2.054 4.114; H 0.755 1.529 3.026; O 0.841 2.466 -3.237; H 0.618 2.322 -2.296; H 0.676 1.604 -3.681; O -4.355 -0.013 0.191; H -4.300 -0.914 -0.200; H -3.454 0.152 0.538; O 0.392 0.055 -4.629; H 0.859 -0.685 -4.161; H 0.807 0.099 -5.503"}], "run_times": ["a search by a learned potential (OrbMol-v2, with a cheap continuum), with single points by B3LYP-D4 in C-PCM water in PySCF, 3 runs (3 to 18 atoms): 18 to 330 s each on 8 vCPUs (AMD EPYC, Intel Xeon).", "relaxation of the likeliest forms by B3LYP-D4 in C-PCM water, in PySCF, 13 runs (8 to 18 atoms): 137 to 923 s each on 8 vCPUs (AMD EPYC, Intel Xeon).", "a search by a learned potential (OrbMol-v2, with a cheap continuum), with single points and forces by B3LYP-D4 in C-PCM water in PySCF, 2 runs (17 to 18 atoms): 284 to 298 s each on 8 vCPUs (AMD EPYC, Intel Xeon).", "a search by a learned potential (OrbMol-v2, with a cheap continuum and a closed-shell stand-in for the centre), with single points by B3LYP-D4 in C-PCM water in PySCF, 2 runs (11 to 15 atoms): 75 to 211 s each on 8 vCPUs (AMD EPYC, Intel Xeon).", "a search by a learned potential (OrbMol-v2, with a cheap continuum and a closed-shell stand-in for the centre), with single points and forces by B3LYP-D4 in C-PCM water in PySCF, 2 runs (17 to 18 atoms): 443 to 460 s each on 8 vCPUs (AMD EPYC, Intel Xeon).", "relaxation of the likeliest forms by B3LYP-D4 in C-PCM water, in PySCF (3 atoms): 17 s on 4 vCPUs (AMD EPYC).", "vibrations by B3LYP-D4 in C-PCM water, in PySCF, 4 runs (3 to 8 atoms): 5 to 288 s each on 4 vCPUs (AMD EPYC, Intel Xeon).", "def2-TZVPD single points in PySCF, in four functionals in SMD water, and in ωB97M-V also in C-PCM and a vacuum, 15 runs (3 to 15 atoms): 11 to 438 s each on 4 vCPUs (AMD EPYC, Intel Xeon).", "vibrations by B3LYP-D4 in C-PCM water, in PySCF, 5 runs (9 to 15 atoms): 124 to 431 s each on 16 vCPUs (AMD EPYC).", "a search for forms with more bound waters by a learned potential (OrbMol-v2, with a cheap continuum), with single points by B3LYP-D4 in C-PCM water in PySCF, 4 runs (14 to 18 atoms): 48 to 90 s each on 8 vCPUs (AMD EPYC, Intel Xeon).", "a search of outer waters by a learned potential (OrbMol-v2, with a cheap continuum), 9 runs (44 to 51 atoms): 491 to 1,143 s each on 32 vCPUs (AMD EPYC, Intel Xeon).", "relaxation with outer waters by B3LYP-D4 in C-PCM water, in PySCF, 18 runs (44 to 51 atoms): 880 to 3,091 s each on 16 vCPUs (AMD EPYC, Intel Xeon).", "a search of outer waters by a learned potential (OrbMol-v2, with a cheap continuum), with a closed-shell stand-in for the centre, 9 runs (44 to 51 atoms): 582 to 1,403 s each on 32 vCPUs (AMD EPYC, Intel Xeon).", "def2-TZVPD single points in PySCF, in three functionals in SMD water, 5 runs (44 to 48 atoms): 1,102 to 1,577 s each on 16 vCPUs (AMD EPYC, Intel Xeon).", "def2-TZVPD single points in PySCF, in three functionals in SMD water, 4 runs (50 to 51 atoms): 934 to 1,131 s each on 32 vCPUs (AMD EPYC, Intel Xeon).", "vibrations with outer waters by B3LYP-D4 in C-PCM water, in PySCF, 8 runs (44 to 48 atoms): 1,423 to 2,416 s each on 32 vCPUs (AMD EPYC, Intel Xeon).", "a search by a learned potential (OrbMol-v2, with a cheap continuum), with single points by B3LYP-D4 in C-PCM water in PySCF, 2 runs (11 to 18 atoms): 116 to 146 s each on 16 vCPUs (AMD EPYC, Intel Xeon).", "a search by a learned potential (OrbMol-v2, with a cheap continuum), with single points and forces by B3LYP-D4 in C-PCM water in PySCF, 2 runs (17 to 18 atoms): 276 to 321 s each on 16 vCPUs (AMD EPYC).", "a search by a learned potential (OrbMol-v2, with a cheap continuum and a closed-shell stand-in for the centre), with single points by B3LYP-D4 in C-PCM water in PySCF, 2 runs (11 to 15 atoms): 131 to 147 s each on 16 vCPUs (AMD EPYC, Intel Xeon).", "a search by a learned potential (OrbMol-v2, with a cheap continuum and a closed-shell stand-in for the centre), with single points and forces by B3LYP-D4 in C-PCM water in PySCF, 2 runs (17 to 18 atoms): 364 to 443 s each on 16 vCPUs (AMD EPYC)."]}